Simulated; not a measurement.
{"formula": "SrMg3Ga2", "space_group": "Immm", "property": "plasma frequency and Fermi velocity", "method": {"name": "r²SCAN", "program": "The DFT code and BoltzTraP2 26.3.1", "known_error": "In our tests on 28 metals, its plasma frequencies missed the measured ones by 13% in the median and were mostly too high, most of all in the magnets Fe and FeSn, at 1.7 and 2.6 times the measured."}, "notes": ["BoltzTraP2 interpolated the bands from 2189 irreducible k-points. The sums over the Fermi surface are at 300 K, without spin–orbit coupling. The plasma frequency is Drude's, unscreened. All electrons are taken to have one mean free path λ, which isn't calculated. Correlations that make electrons heavier are left out."], "values": {"plasma_frequency_eV": 3.63, "rms_fermi_velocity_1e5_m_per_s": 6.25, "resistivity_times_mean_free_path_1e-16_ohm_m2": 24.6, "lowest_plasma_frequency_eV": 2.8, "highest_plasma_frequency_eV": 4.16, "resistivity_times_mean_free_path_along_best_axis_1e-16_ohm_m2": 18.1, "resistivity_times_mean_free_path_along_worst_axis_1e-16_ohm_m2": 37.9}, "structure": {"cell": {"a": 4.576, "b": 8.642, "c": 14.617}, "sites": [["Sr", "4i", 0, 0, 0.1368], ["Mg", "4g", 0, 0.3315, 0], ["Mg", "8l", 0, 0.1856, 0.3408], ["Ga", "4h", 0, 0.3539, 0.5], ["Ga", "4j", 0.5, 0, 0.3146]], "relaxed_in": "r²SCAN", "starting_structure": "a calculated one from the Alexandria database"}, "ground_state": {"method": "r²SCAN", "program": "dft", "energy_above_hull_meV_per_atom": 61, "magnetic_order": "none"}, "notes_on_the_results": {"notes": ["The plasma frequency is 4.16 eV along a, 3.79 along b and 2.80 along c, with a root mean square of 3.63. On their own k-mesh, these sums have 0.31 states per eV and atom at the Fermi level.", "The resistivity times λ is 18.1 × 10⁻¹⁶ Ω m² along a, 24.7 along b and 37.9 along c, with a harmonic mean of 24.6.", "The remaining notes are on the crystal's structure and ground state.", "Another structure of this formula, one from Alexandria in space group C2/m, lies 45 meV per atom below the crystal."]}, "run_times": {"this_property": ["r²SCAN single point with band energies, 9 runs (12 atoms, 192 k-points): from 9 s (bands at 135 k-points) to 56 s (bands at 320 k-points) on 16 vCPUs, summing to 5.5 min.", "BoltzTraP2, band interpolation and Boltzmann transport, 5 runs (12 atoms, 6 bands): from 4 s (51 irreducible k-points) to 31 s (2,189 irreducible k-points) on 4 vCPUs (AMD EPYC), summing to 54 s.", "Together these used 92 vCPU-minutes."]}}